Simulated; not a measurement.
{"formula": "C21H30AgF6Sb", "space_group": "R3", "property": "electric field gradients and quadrupole couplings", "method": {"name": "r²SCAN+rVV10", "program": "dft", "known_error": "In our tests on 74 crystals, 83 quadrupole couplings of various elements lay typically 10% from the measured ones, and within 25% four times in five, though small ones can be far off."}, "notes": ["The gradients are for atoms at rest. Vzz is the tensor's principal value of largest size. A coupling is the size of eQVzz/h, for the isotope's tabulated quadrupole moment Q (Stone, IAEA, INDC(NDS)-0833, 2021). A site's number counts its element's sites in the structure's order.", "Spin–orbit coupling is left out, which can move the gradients at and beside Sb. In our tests it moved some heavy elements' by next to nothing, and Bi's in Bi₂Se₃ by over half.", "Our tests had no ²H. Where water or a CH₃, NH₃ or NH₄ group turns, a measured coupling is an average, and can be far smaller.", "The remaining notes are on the crystal's structure and ground state.", "r²SCAN+rVV10 puts Cu's and Ag's filled d levels too high, so such a compound's gap is typically 0.6 to 1.1 eV too narrow, and can close."], "caution": "Some of these results are doubtful; see the notes after them.", "values": {"sites": {"Ag": {"Vzz_1e21_V_per_m2": 15.5, "asymmetry": 0.0}, "C1": {"Vzz_1e21_V_per_m2": 1.02, "asymmetry": 0.86}, "C2": {"Vzz_1e21_V_per_m2": -0.79, "asymmetry": 0.32}, "C3": {"Vzz_1e21_V_per_m2": 0.96, "asymmetry": 0.79}, "C4": {"Vzz_1e21_V_per_m2": -0.87, "asymmetry": 0.18}, "C5": {"Vzz_1e21_V_per_m2": 3.59, "asymmetry": 0.25}, "C6": {"Vzz_1e21_V_per_m2": 3.6, "asymmetry": 0.27}, "C7": {"Vzz_1e21_V_per_m2": -0.59, "asymmetry": 0.7}, "Sb": {"Vzz_1e21_V_per_m2": -0.27, "asymmetry": 0.0, "Vzz_axis": "along c", "isotope": "121Sb", "quadrupole_coupling_size_MHz": 3.6, "highest_NQR_line_MHz": 1.08}, "H1": {"Vzz_1e21_V_per_m2": 2.78, "asymmetry": 0.01, "isotope": "2H", "quadrupole_coupling_size_MHz": 0.192, "highest_NQR_line_MHz": 0.145}, "H2": {"Vzz_1e21_V_per_m2": 2.86, "asymmetry": 0.01, "isotope": "2H", "quadrupole_coupling_size_MHz": 0.197, "highest_NQR_line_MHz": 0.149}, "H3": {"Vzz_1e21_V_per_m2": 2.77, "asymmetry": 0.0, "isotope": "2H", "quadrupole_coupling_size_MHz": 0.191, "highest_NQR_line_MHz": 0.144}, "H4": {"Vzz_1e21_V_per_m2": 2.9, "asymmetry": 0.03, "isotope": "2H", "quadrupole_coupling_size_MHz": 0.2, "highest_NQR_line_MHz": 0.152}, "H5": {"Vzz_1e21_V_per_m2": 2.81, "asymmetry": 0.01, "isotope": "2H", "quadrupole_coupling_size_MHz": 0.194, "highest_NQR_line_MHz": 0.146}, "H6": {"Vzz_1e21_V_per_m2": 2.84, "asymmetry": 0.01, "isotope": "2H", "quadrupole_coupling_size_MHz": 0.196, "highest_NQR_line_MHz": 0.148}, "H7": {"Vzz_1e21_V_per_m2": 2.78, "asymmetry": 0.02, "isotope": "2H", "quadrupole_coupling_size_MHz": 0.192, "highest_NQR_line_MHz": 0.145}, "H8": {"Vzz_1e21_V_per_m2": 2.87, "asymmetry": 0.04, "isotope": "2H", "quadrupole_coupling_size_MHz": 0.198, "highest_NQR_line_MHz": 0.151}, "H9": {"Vzz_1e21_V_per_m2": 2.77, "asymmetry": 0.02, "isotope": "2H", "quadrupole_coupling_size_MHz": 0.191, "highest_NQR_line_MHz": 0.145}, "H10": {"Vzz_1e21_V_per_m2": 2.76, "asymmetry": 0.02, "isotope": "2H", "quadrupole_coupling_size_MHz": 0.191, "highest_NQR_line_MHz": 0.144}, "F1": {"Vzz_1e21_V_per_m2": 14.8, "asymmetry": 0.02}, "F2": {"Vzz_1e21_V_per_m2": 15.2, "asymmetry": 0.01}}}, "structure": {"cell": {"a": 11.29, "c": 13.881}, "sites": [["Ag", "3a", 0, 0, 0.0015], ["C", "9b", 0.0018, 0.2463, 0.5722], ["C", "9b", 0.0829, 0.4048, 0.5609], ["C", "9b", 0.0961, 0.8847, 0.594], ["C", "9b", 0.1054, 0.751, 0.5932], ["C", "9b", 0.1324, 0.4542, 0.6619], ["C", "9b", 0.1907, 0.7655, 0.681], ["C", "9b", 0.2135, 0.4236, 0.5118], ["Sb", "3a", 0, 0, 0.2834], ["H", "9b", 0.0073, 0.6568, 0.5873], ["H", "9b", 0.0264, 0.4471, 0.5254], ["H", "9b", 0.0267, 0.8791, 0.5373], ["H", "9b", 0.0653, 0.2609, 0.0486], ["H", "9b", 0.0574, 0.8989, 0.6626], ["H", "9b", 0.1189, 0.3768, 0.2952], ["H", "9b", 0.1339, 0.4167, 0.1717], ["H", "9b", 0.1483, 0.7282, 0.752], ["H", "9b", 0.1359, 0.0945, 0.8343], ["H", "9b", 0.1756, 0.8073, 0.4436], ["F", "9b", 0.0774, 0.9207, 0.2027], ["F", "9b", 0.1593, 0.0816, 0.3609]], "relaxed_in": "r²SCAN+rVV10", "starting_structure": "a measured one from the Crystallography Open Database"}, "ground_state": {"method": "r²SCAN+rVV10", "program": "dft", "energy_above_hull_meV_per_atom": 124, "magnetic_order": "none"}, "notes_on_the_results": {"notes": ["By Löwdin's projections, Sb's p orbital along the axis of Vzz holds 0.49 electrons, and the two across it 0.49 each on average. These counts move charge from anions to cations, so they compare only between sites with like neighbours, and to about 0.03 electron. In our tests an imbalance of under 0.2 electron followed the gradient poorly.", "Where the asymmetry is near 1, Vzz's sign and axis say little.", "The remaining notes are on the crystal's structure and ground state.", "Its volume ends 5% smaller than in the measured structure from which it began. The calculation leaves out thermal and zero-point expansion."]}, "run_times": {"this_property": ["r²SCAN+rVV10 single point with electric field gradients (59 atoms, 81 k-points): 30 s on 16 vCPUs (Intel Xeon).", "r²SCAN+rVV10 single point (59 atoms, 81 k-points): 45 s on 16 vCPUs (Intel Xeon).", "Together these used 20 vCPU-minutes."]}}